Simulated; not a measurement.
{"formula": "Rh8Al", "space_group": "I4/mmm", "property": "magnetic moments under pressure", "method": {"name": "r²SCAN, from cells of slightly less and more volume with the shape and atoms relaxed, at 0 K", "program": "dft", "known_error": "In our tests of r²SCAN on three strongly magnetic metals, the net moment's fall with pressure was within 12% of the measured one in two of them, but three times too small in YFe₂, and in 29 crystals whose d ln m/d ln V was 1 or more, another meta-GGA found no magnetic order in half, and typically differed by a factor of two in the rest."}, "caution": "The crystal's structure or ground state is in some doubt; see the notes after the results.", "structure": {"cell": {"a": 8.06, "c": 3.807}, "sites": [["Rh", "8h", 0.3332, 0.3332, 0], ["Rh", "8i", 0.332, 0, 0], ["Al", "2a", 0, 0, 0]], "relaxed_in": "r²SCAN", "starting_structure": "a calculated one from the Open Quantum Materials Database"}, "values": {"log_moment_slope_with_log_volume": 4.34, "hydrostatic_bulk_modulus_GPa": 258}, "ground_state": {"method": "r²SCAN", "program": "dft", "energy_above_hull_meV_per_atom": 72, "magnetic_order": "ferromagnetic", "kind_of_order_is_decided_in_this_method": false}, "notes_on_the_results": {"notes": ["With 2% less and more volume (steps of 0.02 in ln V), and the shape and atoms relaxed, in the same magnetic order, the pressure changes by +5.42 and −4.89 GPa, which is a bulk modulus of 258 GPa. Each 1% of volume changes a by 0.34% and c by 0.33%.", "The integral of the spin density's size, which is 0.23 μB per atom, changes by −8.48% when squeezed and by +8.87% when stretched, so d ln m/d ln V is 4.34. The net moment changes by −0.156 and +0.162 μB per formula unit.", "The remaining notes are on the crystal's structure and ground state.", "The magnetic order is undecided, since the lowest states are too close to rank with confidence. DFT often gives a metal weak moments that the real one lacks, so this one's may not be real."]}, "run_times": {"this_property": ["r²SCAN relaxation in a fixed cell, 5 runs (9 atoms, 648 k-points, spin-polarised): from 7 s (1 step) to 42 s (3 steps) on 16 vCPUs, summing to 2.1 min."]}}